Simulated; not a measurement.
{"formula": "EuCd11", "space_group": "I4_1/amd", "property": "electric field gradients and quadrupole couplings", "method": {"name": "r²SCAN", "program": "dft", "known_error": "In our tests on 74 crystals, none a known magnet or with a U, 83 quadrupole couplings lay typically 10% from the measured ones, but small ones can be far off, and in four salts with nearly degenerate d orbitals Fe's Mössbauer splittings were mostly 1.6 to 3 times too large."}, "notes": ["The gradients are for atoms at rest. Vzz is the tensor's principal value of largest size. A coupling is the size of eQVzz/h, for the isotope's tabulated quadrupole moment Q (Stone, IAEA, INDC(NDS)-0833, 2021). A site's number counts its element's sites in the structure's order.", "Spin–orbit coupling is left out, which can move the gradients at and beside Eu. In our tests it moved some heavy elements' by next to nothing, and Bi's in Bi₂Se₃ by over half.", "We haven't compared a gradient at Eu with measurement, so the known error doesn't cover it.", "The gradients are those of the magnetic state, whose order, uneven filling of the orbitals or slight distortion can give a site a gradient or an asymmetry that the structure's symmetry forbids. Where it makes a site's atoms differ, the largest is given. An NQR line leaves out the hyperfine field of that order, which would split it.", "The remaining notes are on the crystal's structure and ground state.", "r²SCAN puts Eu's filled 4f levels too high, which narrows the gap of a compound of divalent Eu or closes it, and its volume can be 5% too small.", "r²SCAN can choose the wrong magnetic order in a metal."], "caution": "Some of these results are doubtful; see the notes after them.", "structure": {"origin_choice": 2, "cell": {"a": 11.944, "c": 7.671}, "sites": [["Eu", "4a", 0, 0.75, 0.125], ["Cd", "4b", 0, 0.25, 0.375], ["Cd", "8d", 0, 0, 0.5], ["Cd", "32i", 0.1205, 0.047, 0.1734]], "relaxed_in": "r²SCAN", "starting_structure": "a calculated one from the Materials Project"}, "values": {"sites": {"Eu": {"Vzz_1e21_V_per_m2": -1.03, "asymmetry": 0.0, "Vzz_axis": "along c (towards a neighbouring Cd)", "isotope": "151Eu", "quadrupole_coupling_size_MHz": 22.5, "highest_NQR_line_MHz": 6.74}, "Cd1": {"Vzz_1e21_V_per_m2": -0.57, "asymmetry": 0.0}, "Cd2": {"Vzz_1e21_V_per_m2": 5.95, "asymmetry": 0.72}, "Cd3": {"Vzz_1e21_V_per_m2": -3.11, "asymmetry": 0.72}}}, "ground_state": {"method": "r²SCAN", "program": "dft", "energy_above_hull_meV_per_atom": 12, "magnetic_order": "ferromagnetic", "kind_of_order_is_decided_in_this_method": false}, "notes_on_the_results": {"notes": ["At Eu, a coarser mesh of k-points changes the gradient by 24%.", "At Cd1, Cd2 and Cd3, a coarser mesh of k-points may change the gradient by up to a quarter, or by 0.04 × 10²¹ V/m² where it is small.", "The remaining notes are on the crystal's structure and ground state.", "The crystal lies 12 meV per atom above another structure of this formula, one built by analogy with a form of PrCd₁₁, in space group Pm-3m.", "The magnetic order is undecided, since the lowest states are too close to rank with confidence."]}, "run_times": {"this_property": ["r²SCAN single point with electric field gradients, 2 runs (24 atoms, spin-polarised): 60 s (180 k-points) and 98 s (360 k-points) on 16 vCPUs (AMD EPYC)."]}}